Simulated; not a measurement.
{"formula": "Ti5Au2Al", "space_group": "I4/mmm", "property": "plasma frequency and Fermi velocity", "method": {"name": "r²SCAN", "program": "The DFT code and BoltzTraP2 26.3.1", "known_error": "In our tests on 28 metals, its plasma frequencies missed the measured ones by 13% in the median and were mostly too high, most of all in the magnets Fe and FeSn, at 1.7 and 2.6 times the measured."}, "notes": ["BoltzTraP2 interpolated the bands from 540 irreducible k-points. The sums over the Fermi surface are at 300 K, without spin–orbit coupling. The plasma frequency is Drude's, unscreened. All electrons are taken to have one mean free path λ, which isn't calculated. Correlations that make electrons heavier are left out.", "These are the figures of the magnetic order that is given, and can change much with that order.", "The remaining notes are on the crystal's structure and ground state.", "r²SCAN can give a metal moments that are too large, or that the real one lacks, and can choose the wrong order."], "caution": "The crystal's structure or ground state is in some doubt; see the notes after the results.", "structure": {"cell": {"a": 4.061, "c": 16.283}, "sites": [["Ti", "2a", 0, 0, 0], ["Ti", "8g", 0, 0.5, 0.1246], ["Au", "4e", 0, 0, 0.2558], ["Al", "2b", 0, 0, 0.5]], "relaxed_in": "r²SCAN", "starting_structure": "a calculated one from the Alexandria database"}, "values": {"plasma_frequency_eV": 2.9, "rms_fermi_velocity_1e5_m_per_s": 3.46, "resistivity_times_mean_free_path_1e-16_ohm_m2": 21.7, "lowest_plasma_frequency_eV": 1.84, "highest_plasma_frequency_eV": 3.3, "resistivity_times_mean_free_path_along_best_axis_1e-16_ohm_m2": 17.3, "resistivity_times_mean_free_path_along_worst_axis_1e-16_ohm_m2": 43.3}, "ground_state": {"method": "r²SCAN", "program": "dft", "energy_above_hull_meV_per_atom": 78, "magnetic_order": "antiferromagnetic", "kind_of_order_is_decided_in_this_method": false}, "notes_on_the_results": {"notes": ["The plasma frequency is 3.30 eV in the ab plane and 1.84 along c, with a root mean square of 2.90. On their own k-mesh, these sums have 0.45 states per eV and atom at the Fermi level.", "The resistivity times λ is 17.3 × 10⁻¹⁶ Ω m² in the ab plane and 43.3 along c, with a harmonic mean of 21.7.", "The remaining notes are on the crystal's structure and ground state.", "The magnetic order is undecided, since the lowest states are too close to rank with confidence."]}, "run_times": {"this_property": ["r²SCAN single point with band energies, 7 runs (16 atoms, 392 k-points, spin-polarised): from 21 s (bands at 40 k-points) to 83 s (bands at 320 k-points) on 16 vCPUs (AMD EPYC), summing to 6.8 min.", "BoltzTraP2, band interpolation and Boltzmann transport, 4 runs (16 atoms, 30 bands): from 4 s (40 irreducible k-points) to 8 s (540 irreducible k-points) on 4 vCPUs (AMD EPYC), summing to 21 s.", "Together these used 1.8 vCPU-hours."]}}